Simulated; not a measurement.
{"formula": "CaVOSe2", "space_group": "C2/m", "property": "band gap", "method": {"name": "HSE06, without phonons or spin–orbit coupling", "program": "dft", "known_error": "In our tests HSE06 left no gap in two magnets that are measured to have one of about 1 eV or more."}, "notes": ["The calculation keeps the crystal's symmetry, so it could miss a gap that needs orbitals or charges to order, or atoms to pair.", "The remaining notes are on the crystal's structure and ground state.", "Without a U, r²SCAN can turn an insulating sulfide or selenide with moments into a metal, as r²SCAN did GaV₄S₈ in our tests, though most such metals had no gap in HSE06 either.", "r²SCAN can give a metal moments that are too large, or that the real one lacks, and can choose the wrong order."], "values": {"band_gap_eV": 0.0}, "structure": {"cell": {"a": 11.48, "b": 3.693, "c": 8.596, "beta": 92.7}, "sites": [["Ca", "4i", 0.2252, 0, 0.3217], ["V", "2a", 0, 0, 0], ["V", "2d", 0, 0.5, 0.5], ["O", "4i", 0.3496, 0, 0.5509], ["Se", "4i", 0.0548, 0, 0.7075], ["Se", "4i", 0.3576, 0, 0.9465]], "relaxed_in": "r²SCAN", "starting_structure": "a calculated one, made by putting other elements into a structure from the Materials Project or the Crystallography Open Database and relaxing it with the learned potential PET-OMat"}, "ground_state": {"method": "r²SCAN", "program": "dft", "energy_above_hull_meV_per_atom": 98, "band_gap_eV": 0.0, "magnetic_order": "ferrimagnetic", "kind_of_order_is_decided_in_this_method": false}, "notes_on_the_results": {"notes": ["Neither spin has a gap at the Fermi level in HSE06."]}, "run_times": {"this_property": ["HSE06 single point with band energies, 2 runs (10 atoms, 96 k-points, bands at 9 k-points, spin-polarised): 35 min to 3.6 h each on 16 vCPUs (AMD EPYC).", "PBEsol+U single point, 3 runs (10 atoms, 12 k-points, spin-polarised): 6 to 7 s each on 4 vCPUs (AMD EPYC), summing to 19 s.", "PBEsol+U search for the lowest filling of the orbitals (10 atoms, 12 k-points, spin-polarised, light settings): 63 s on 4 vCPUs (AMD EPYC).", "PBEsol+U single point, 3 runs (10 atoms, 12 k-points, spin-polarised): 7 to 9 s each on 4 vCPUs (AMD EPYC), summing to 23 s.", "Together these used 68 vCPU-hours."]}}